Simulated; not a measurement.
{"formula": "Ca2Pt3InSi4", "space_group": "P-4m2", "property": "optical response and colour of a metal", "method": {"name": "r²SCAN", "program": "dft", "known_error": "In our tests on 21 metals, its reflectance near 633 nm missed the measured one by 4 percentage points in the median, but by 19 to 28 in copper, TiN and AuAl₂, and in an earlier test by 38 in VN."}, "notes": ["The spectrum is that of independent particles, without local fields or spin–orbit coupling. The free electrons' damping isn't calculated, but taken as 0.1 eV. The transitions between bands are smeared by 0.1 eV, and their lifetimes, which would smooth peaks and dips, are left out.", "A reflectance is a flat surface's at normal incidence, and the colour is that of its mirror reflection in daylight. They and ε are means over polarisations. The film is free-standing and has that mean ε, and the sunlight is AM1.5G. The sphere is far smaller than the wavelength, and a value for a range is a mean over photon energy. The dip is the lowest clear local minimum from 390 to 750 nm, and its place is only rough.", "The lowest plasmon is taken as the first energy at which ε₁ rises through zero with an ε₂ under 2, or under 5 if that zero is sharp. The strongest peak of energy loss can lie far higher. Over 8 eV ε₁ often grazes zero, so the plasmon can be many eV wide, and another zero could have counted. Its energy hasn't been tested against measurement."], "values": {"unscreened_plasma_energy_of_free_electrons_eV": 5.22, "least_unscreened_plasma_energy_over_polarisations_eV": 4.16, "polarisation_of_plasmon_and_onset": "across c", "lowest_plasmon_eV": 16.45, "interband_onset_eV": null, "reflectance_percent": {"450 nm": 36, "550 nm": 46, "633 nm": 56, "650 nm": 58}, "permittivity_at_633_nm": {"ε1": -5.2, "ε2": 11}, "dip_in_reflectance": {"wavelength_nm": 470, "reflectance_percent": 35}, "interband_ε2": {"0.5 eV": 60, "0.75 eV": 34, "1 eV": 19, "1.25 eV": 16, "1.5 eV": 15, "2 eV": 11, "3 eV": 11, "5 eV": 7.7}, "plasmonic_quality_−ε1/ε2_at_633_nm": 0.46, "colour_CIELAB": {"L*": 74, "a*": 7, "b*": 11, "C*": 13}, "sunlight_absorbed_by_an_opaque_piece_percent": 41, "daylight_through_a_10_nm_film_percent": 42, "width_of_hyperbolic_range_eV": 0.0, "absorption_of_a_small_sphere_in_water_um2_per_um3": {"400 to 700 nm": 22, "700 to 1350 nm": 6.9}, "mean_interband_ε2_from_800_to_2500_nm": 26}, "structure": {"cell": {"a": 4.196, "c": 10.372}, "sites": [["Ca", "2g", 0, 0.5, 0.2596], ["Pt", "1a", 0, 0, 0], ["Pt", "2g", 0, 0.5, 0.6183], ["In", "1b", 0.5, 0.5, 0], ["Si", "1c", 0.5, 0.5, 0.5], ["Si", "1d", 0, 0, 0.5], ["Si", "2g", 0, 0.5, 0.847]], "relaxed_in": "r²SCAN", "starting_structure": "a calculated one from the Alexandria database"}, "ground_state": {"method": "r²SCAN", "program": "dft", "energy_above_hull_meV_per_atom": 44, "magnetic_order": "none"}, "notes_on_the_results": {"notes": ["The free electrons' plasma energy is 5.22 eV (5.7 across c and 4.2 along c). The plasmon is given for light polarised across c, where the crystal conducts best. That polarisation's ε₁ first rises through zero at 2.36 eV, but with an ε₂ of 7.4 that is too damped to count as a plasmon. The lowest zero that is sharp, or has little loss, is the plasmon at 16.45 eV.", "Up to 8 eV, the mean ε₂ of the transitions between bands has a local peak of 11 at 3.1 eV. For light polarised across c, the ε₂ of the transitions between bands is already over 1 at 0.3 eV, the lowest energy that is looked at, so no onset is given. A clear window, in which it stays under 1 just above the plasmon, is looked for only where the plasmon lies under 5 eV.", "Between 0.5 and 5 eV, a small sphere of it in water absorbs with its most prominent peak at 2.32 eV, where its cross-section for each volume is 27 μm² per μm³ and ε is −0.61 + 7.5i for the polarisation that absorbs most. By 5 eV that cross-section has risen further, to 60. The sphere's plasmon needs ε₁ near −3.5 and a small ε₂.", "From 5.06 eV to 6.59 eV, ε₁ is negative for one polarisation and positive for another, and that is the widest of several such stretches. But to count as hyperbolic it has to be larger in size than ε₂ in both, and no such range is 0.05 eV wide. Within that stretch it comes nearest at 6.09 eV, where ε is 0.65 + 6.1i across c and −0.82 + 5.0i along c."]}, "run_times": {"this_property": ["r²SCAN single point with independent-particle optics (10 atoms, 384 k-points, 192-point k-mesh for the optics, 133 bands, k·p interpolation between the k-points): 2.4 min on 4 vCPUs (Intel Xeon)."]}}